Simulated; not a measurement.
{"material": "amorphous In₉₂Hf₈ oxide", "family": "amorphous oxide semiconductors", "design": {"base": "In", "second": "Hf", "second_percent": 8, "third": null, "third_percent": 0, "fourth": null, "fourth_percent": 0}, "nominal_atomic_percent": {"Hf": 3.15, "In": 36.22, "O": 60.63}, "method": "One cell of this glass, which learned potentials quenched from the melt and DFT then relaxed. One cell's values scatter about the glass's. Springs kept the hot anions from pairing. So fast a quench leaves more disorder than a real glass has, and the composition may really crystallise or unmix. VASP then calculated the cells in r²SCAN+rVV10 at one k-point, without spin. A cell counts as relaxed if no force is over 0.15 eV/Å. A learned potential proposes how the ions follow a strain or a field, and directions in which it slides are pinned. That can leave one cell's modulus a fifth too high. The moduli are Voigt's averages, an upper bound. Neighbours are counted within 1.32 times the cation's usual distance to its three nearest anions, and their means are over the cations. The mean bond length averages each kind of bond's median. The formation energy is from the elements' crystals and molecules, whose runs had their own cutoff and k-meshes, with no correction. The electrons' responses are plain r²SCAN's. The spectrum is of independent electrons on a finer mesh, with the empty bands raised by HSE06's shift. Tauc's line is fitted where α is 30,000 to 200,000 per cm, and no gap is given where it ends well below the cells' lowest transitions. The index is at 633 nm, from ε∞ in a finite field, with that spectrum's dispersion.", "check_against_measurements": {"summary": "Against measurements on dense films and bulk glasses of oxides and oxynitrides, this method's mean error, and its root-mean-square error in a change, were: density 1% low and 5% (45 cases); Young's modulus 18% low and 21% (29 cases); index 1% high and 3% (34 cases); dielectric constant κ 3% low and 37% (76 cases); Tauc gap 13% low and 23% (31 cases, and 1 with no value). Over amorphous materials of all sorts, they were 1% high and 2% for 50 bond lengths, and 1% high and 13% for 53 coordination numbers. No formation energy or thermal conductivity was compared.", "properties": {"density": {"bar": "met", "least_change_taken_as_resolved": "12%"}, "Young's modulus": {"bar": "missed, with an error in a change of 21% (23% among films), against a bar of 11% and 64% for predicting no change", "least_change_taken_as_resolved": "26%"}, "refractive index": {"bar": "missed, with an error in a change of 4.1% among films, against a bar of 3.5% and 19% for predicting no change", "least_change_taken_as_resolved": "7%"}, "dielectric constant κ": {"bar": "missed, with an error in a change of 37% (45% among films), against a bar of 15% and 90% for predicting no change", "least_change_taken_as_resolved": "57%"}, "mean bond length": {"bar": "missed, with an error in a change of 2.7% among films, against a bar of 2% and 22% for predicting no change", "least_change_taken_as_resolved": "4%"}, "mean coordination number": {"bar": "missed, with an error in a change of 13% (15% among films), against a bar of 10% and 69% for predicting no change", "least_change_taken_as_resolved": "17%"}}}, "atoms_in_the_cell": {"Hf": 4, "In": 36, "O": 62}, "density_g_per_cm3": 7.171, "youngs_modulus_gpa": 109.759, "mean_coordination": 5.575, "mean_bond_length_angstrom": 2.148, "formation_energy_ev_per_atom": -2.023, "bulk_modulus_gpa": 117.703, "shear_modulus_gpa": 40.815, "failures": [], "structure_from_the_learned_potential": {"cubic_cell_side_angstrom": 11.06, "positions_angstrom": {"Hf": [[0.582, 3.373, 5.36], [5.742, 1.829, 0.514], [7.666, 0.599, 9.027], [2.377, 2.433, 10.534]], "In": [[6.052, 1.394, 6.116], [0.216, 8.24, 1.676], [9.829, 5.399, 2.871], [0.905, 10.672, 10.503], [2.687, 0.998, 7.226], [6.586, 10.241, 3.104], [2.007, 4.921, 7.776], [5.078, 4.964, 0.419], [4.966, 9.943, 9.056], [3.386, 1.86, 3.114], [4.802, 6.868, 7.735], [1.875, 8.744, 7.379], [10.343, 6.271, 6.681], [8.786, 11.014, 1.162], [7.439, 8.87, 7.218], [1.06, 10.886, 4.451], [1.606, 7.175, 4.613], [7.558, 7.697, 1.332], [5.258, 7.087, 3.43], [9.065, 1.429, 4.065], [3.782, 9.903, 1.302], [9.278, 8.587, 4.206], [2.54, 7.477, 10.556], [5.319, 3.568, 8.458], [8.623, 3.379, 0.554], [9.862, 8.259, 9.698], [7.331, 5.934, 5.601], [3.999, 4.362, 5.093], [0.321, 2.411, 1.939], [10.238, 10.591, 7.337], [7.59, 5.967, 9.151], [8.762, 3.284, 7.662], [10.95, 5.133, 10.218], [6.515, 3.307, 3.32], [4.222, 9.762, 5.307], [2.357, 5.007, 2.33]], "O": [[2.348, 3.524, 4.074], [6.121, 8.16, 8.725], [4.05, 4.94, 7.102], [3.063, 0.412, 4.925], [7.625, 2.432, 5.083], [9.41, 1.777, 2.025], [10.22, 9.705, 0.378], [6.632, 1.267, 2.28], [2.847, 7.144, 8.491], [9.046, 4.304, 9.558], [5.511, 5.495, 9.394], [4.469, 2.073, 7.263], [6.656, 3.591, 11.023], [10.733, 3.665, 3.578], [6.969, 2.304, 8.081], [7.108, 9.721, 1.1], [6.469, 10.748, 7.61], [3.436, 6.091, 3.804], [0.323, 6.004, 8.419], [0.412, 9.405, 8.864], [1.647, 4.005, 9.641], [10.488, 4.315, 0.979], [6.019, 10.685, 5.017], [3.964, 0.883, 1.244], [4.915, 2.528, 4.525], [7.207, 4.845, 7.337], [8.06, 1.398, 10.855], [1.736, 2.863, 6.939], [4.528, 9.183, 3.099], [2.409, 0.73, 9.379], [1.108, 10.664, 6.595], [1.5, 0.86, 2.728], [9.194, 6.445, 4.855], [6.045, 7.525, 6.09], [0.349, 7.965, 6.154], [0.394, 9.023, 3.68], [10.06, 4.144, 6.386], [1.277, 5.359, 5.771], [8.781, 10.52, 3.307], [4.318, 2.95, 10.261], [10.823, 1.411, 5.134], [8.041, 4.4, 2.386], [0.423, 7.142, 10.87], [8.721, 9.893, 8.878], [9.364, 1.284, 8.02], [1.857, 9.263, 0.789], [7.124, 8.138, 3.533], [5.811, 0.442, 10.107], [3.651, 10.053, 7.454], [8.95, 9.63, 5.992], [3.13, 8.086, 5.706], [5.904, 5.167, 4.359], [4.123, 8.881, 10.623], [0.538, 1.538, 0.001], [9.433, 7.454, 2.316], [4.864, 3.413, 1.934], [0.813, 6.366, 2.801], [8.815, 7.234, 7.887], [8.528, 6.974, 10.693], [5.839, 6.59, 1.483], [3.171, 5.866, 0.607], [2.198, 3.19, 1.374]]}}, "structure_relaxed_by_dft": {"cubic_cell_side_angstrom": 11.058, "positions_angstrom": {"Hf": [[0.59, 3.367, 5.354], [5.738, 1.829, 0.518], [7.669, 0.609, 9.026], [2.378, 2.425, 10.538]], "In": [[6.045, 1.393, 6.116], [0.219, 8.227, 1.674], [9.822, 5.399, 2.875], [0.905, 10.663, 10.509], [2.685, 0.985, 7.238], [6.588, 10.235, 3.109], [2.011, 4.924, 7.777], [5.073, 4.97, 0.417], [4.961, 9.946, 9.051], [3.389, 1.849, 3.12], [4.795, 6.87, 7.73], [1.866, 8.731, 7.375], [10.336, 6.276, 6.684], [8.791, 11.008, 1.16], [7.432, 8.879, 7.21], [1.072, 10.877, 4.445], [1.606, 7.166, 4.61], [7.561, 7.69, 1.341], [5.255, 7.085, 3.433], [9.066, 1.425, 4.067], [3.791, 9.899, 1.296], [9.289, 8.587, 4.209], [2.532, 7.482, 10.547], [5.309, 3.567, 8.456], [8.62, 3.381, 0.552], [9.86, 8.263, 9.687], [7.329, 5.955, 5.59], [3.99, 4.369, 5.089], [0.314, 2.41, 1.933], [10.243, 10.614, 7.321], [7.581, 5.974, 9.153], [8.759, 3.296, 7.65], [10.947, 5.135, 10.216], [6.51, 3.311, 3.332], [4.237, 9.74, 5.313], [2.354, 5.004, 2.318]], "O": [[2.345, 3.514, 4.069], [6.122, 8.156, 8.72], [4.056, 4.938, 7.098], [3.082, 0.396, 4.906], [7.633, 2.431, 5.095], [9.399, 1.778, 2.026], [10.22, 9.698, 0.374], [6.616, 1.265, 2.292], [2.845, 7.133, 8.487], [9.043, 4.314, 9.556], [5.505, 5.497, 9.387], [4.467, 2.053, 7.286], [6.652, 3.595, 11.024], [10.72, 3.658, 3.582], [6.97, 2.31, 8.084], [7.108, 9.716, 1.109], [6.462, 10.753, 7.61], [3.431, 6.094, 3.789], [0.324, 6.013, 8.419], [0.422, 9.4, 8.862], [1.644, 4.0, 9.636], [10.486, 4.318, 0.984], [6.028, 10.677, 5.021], [3.952, 0.89, 1.229], [4.917, 2.531, 4.543], [7.214, 4.859, 7.327], [8.048, 1.401, 10.858], [1.743, 2.851, 6.933], [4.524, 9.174, 3.101], [2.425, 0.706, 9.399], [1.116, 10.657, 6.591], [1.49, 0.861, 2.724], [9.198, 6.449, 4.85], [6.024, 7.541, 6.077], [0.34, 7.963, 6.141], [0.407, 9.016, 3.672], [10.072, 4.155, 6.384], [1.296, 5.351, 5.77], [8.786, 10.514, 3.309], [4.317, 2.949, 10.266], [10.825, 1.402, 5.142], [8.036, 4.399, 2.39], [0.421, 7.138, 10.868], [8.724, 9.905, 8.871], [9.374, 1.303, 8.017], [1.861, 9.259, 0.804], [7.126, 8.131, 3.544], [5.815, 0.439, 10.107], [3.646, 10.039, 7.448], [8.952, 9.638, 5.988], [3.129, 8.067, 5.71], [5.898, 5.172, 4.362], [4.118, 8.878, 10.61], [0.519, 1.541, 11.049], [9.434, 7.454, 2.315], [4.857, 3.414, 1.941], [0.808, 6.357, 2.8], [8.808, 7.241, 7.884], [8.521, 6.987, 10.688], [5.832, 6.594, 1.484], [3.166, 5.873, 0.601], [2.195, 3.184, 1.367]]}}, "run_times": ["melt and quench on the learned potential PET-MAD-S 1.6 (with VASP's single points, to correct its pressure), 6 runs (99 to 102 atoms): 2,195 to 8,298 s each on 16 vCPUs (AMD EPYC, Intel Xeon).", "r²SCAN+rVV10 relaxation in VASP, 5 runs (99 to 102 atoms): 444 to 5,119 s each on 16 vCPUs (AMD EPYC, Intel Xeon).", "r²SCAN response to a field in VASP, 3 runs (99 atoms): 1,280 to 3,985 s each on 16 vCPUs (AMD EPYC, Intel Xeon).", "r²SCAN+rVV10 force constants in VASP, 3 runs (99 atoms): 763 to 1,369 s each on 16 vCPUs (AMD EPYC, Intel Xeon).", "r²SCAN+rVV10 elastic constants in VASP, 5 runs (99 to 102 atoms): 1,342 to 2,944 s each on 16 vCPUs (AMD EPYC, Intel Xeon).", "HSE06 levels in VASP, 3 runs (99 atoms): 183 to 353 s each on 16 vCPUs (AMD EPYC, Intel Xeon).", "r²SCAN optical spectrum in VASP, 3 runs (99 atoms): 1,637 to 2,506 s each on 16 vCPUs (AMD EPYC)."]}